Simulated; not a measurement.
{"step": "CH3C(C)N* → CH3CC* + N*", "face": "Mo(321)", "about": "Part of a network of reactions for the thermal atomic layer deposition of Mo on itself. The slab was cut from the crystal at rev-vdW-DF2's lattice (a = 3.149 Å), and is 8.2 Å thick, with its lowest 45% of atoms held. It has narrow (110) terraces, between close-packed steps. In rev-vdW-DF2's tests of this slab with Cl, CO and an adatom, a finer k-mesh than the energies' moved an energy of adsorption by up to 0.02 eV (0.9%), a wider cell (where the site was the same) by 0.010 eV (0.5%), and more held layers by 0.007 eV (0.4%), where the percentages are of those energies' mean size.", "method": "Plane-wave PAW DFT in our DFT code. rev-vdW-DF2 made the structures and vibrations, from starts that learned potentials proposed, and r²SCAN+rVV10, optB88-vdW and RPBE are single points on those structures. optB88-vdW is close kin to rev-vdW-DF2, so their agreement shows little, and RPBE has no dispersion, so it binds large fragments too weakly. A star marks what is adsorbed. Each fragment is alone in its cell on a clean face, where a film that grows is crowded and rough. Energies are electronic, with no zero-point energy unless they say so. The slab is Mo66, with its lowest 30 atoms held, in a cell of 1.11 nm² by 25 Å, with a dipole correction. Its k-mesh is 2×2 shifted for structures and 3×3 for energies, which are extrapolated from a Gaussian smearing of 0.2 eV. Each energy had a search for lower electronic states. rev-vdW-DF2's also tested for a magnet, and the other methods have spin only where it found one. Wavenumbers are with the slab held still, so by the reduced mass the stretch of a bond to one of its atoms is too low, by up to about half where that atom is much the lighter. Reactants and products are each at their lowest found, and apart, from runs that aren't among those timed here. Atoms count as bonded within 1.22 times the sum of their covalent radii plus 0.1 Å, and hollows of different stacking aren't told apart.", "search": "The learned potential PET-MAD began 18 scans and 40 guesses with the bonds half made, and refined the lowest, which it also tried at 24 other places. Another learned potential climbed from 32 copies of the lowest tops. DFT tried 3 of the lowest paths, and a lower one may exist. Moves between sites and conformers are taken to be faster than the step. One calculator jumped between all these structures, which is the likely cause of any warning on its trajectory's energy.", "known_errors": ["Against 15 barriers of small molecules on Ru, Rh, Ir and NiAl, derived from measurements (three are those of functionals that match molecular beams, one of them RPBE), the mean absolute error was 0.41 eV (46% of the mean size) in rev-vdW-DF2, 0.50 (55%) in r²SCAN+rVV10, 0.35 (39%) in optB88-vdW and 0.16 (18%) in RPBE. On average rev-vdW-DF2 put the 7 from the gas 0.56 eV (77%) too low, the 5 splittings on the surface 0.29 eV (31%) too low and the 3 recombinations 0.28 eV (22%) too high. In rev-vdW-DF2, 29 differences between them of over 0.2 eV (0.87 on average) were 58% off, and 86% had the right sign. So rev-vdW-DF2 missed our pass mark (0.2 eV and 25%, with differences under 50% off and 85% right in sign). RPBE met it. Trends between faces are barely tested. No measured case had a halogen, a precursor or a large ligand, or was on Mo or a silicide.", "A random 162 steps were searched again on PET-MAD alone, about three times as hard and from another seed. In rev-vdW-DF2 its top was over 0.1 eV lower (about 14% of a typical barrier) in 24, and that much higher in 11. Only 10 of the lower ones were converged saddles that lead to the products, and those were at most 0.5 eV lower.", "As a test of the program alone, VASP made r²SCAN+rVV10 single points on the same structures for 1099 steps of smaller fragments without spin. Its barriers differed from our DFT code's by a mean 0.004 eV (0.6% of their mean size), and by at most 0.03."], "outcome": "The top is a saddle that was converged on DFT's forces, with a negative curvature along its mode. DFT relaxations from its two sides gave the structures before and after it. Those could stop at 0.05 eV/Å, so either may be a shelf and no true minimum.", "top_above_the_reactants_eV": {"rev-vdW-DF2": 0.82, "r²SCAN+rVV10": 0.94, "optB88-vdW": 0.91, "RPBE": 1.11, "range": "0.29 eV, 31% of their mean size (0.12 eV without RPBE)"}, "reaction_energy_eV": {"rev-vdW-DF2": -0.82, "r²SCAN+rVV10": -0.95, "optB88-vdW": -0.77, "RPBE": -0.64, "range": "0.31 eV, 39% of their mean size (0.18 eV without RPBE)", "signs": "agree"}, "rates": {"about": "By transition-state theory, at kT/h over the highest in free energy of the top and the two sides, with no tunnelling, diffusion or count of equivalent paths. Where two fragments meet, a constant is per site, and is to be multiplied by both coverages. The adsorbate's atoms vibrate harmonically on a rigid slab, with imaginary modes and those under 50 cm⁻¹ raised to that, which understates the entropy of what is loosely bound.", "°C": [200, 300, 400], "forward": {"rev-vdW-DF2_zero_point_change_to_the_top_eV": -0.07, "rev-vdW-DF2_prefactor_over_the_top_at_300_°C_per_s": "5.5e+12", "log10_rate_constant_per_s": {"rev-vdW-DF2": [4.7, 6.1, 7.1], "r²SCAN+rVV10": [3.5, 5.1, 6.3], "optB88-vdW": [3.8, 5.4, 6.5], "RPBE": [1.7, 3.6, 5.0], "range": [3.0, 2.5, 2.1], "range_without_RPBE": [1.2, 1.0, 0.8]}}, "backward": {"rev-vdW-DF2_zero_point_change_to_the_top_eV": 0.0, "rev-vdW-DF2_prefactor_over_the_top_at_300_°C_per_s": "5.2e+12", "log10_rate_constant_per_s": {"rev-vdW-DF2": [-4.8, -1.7, 0.4], "r²SCAN+rVV10": [-7.3, -3.8, -1.3], "optB88-vdW": [-5.1, -2.0, 0.2], "RPBE": [-5.9, -2.6, -0.3], "range": [2.5, 2.1, 1.7], "range_without_RPBE": [2.5, 2.1, 1.7]}}}, "in_rev-vdW-DF2": {"apart": {"CH3C(C)N*": "C to 4 Mo; C to 1 Mo; N to 2 Mo", "CH3CC*": "C to 4 Mo; C to 3 Mo", "N*": "N to 3 Mo"}, "along_the_path": {"before": {"eV_against_the_top_on_the_structures_mesh": -0.25, "parting_C2–N7_Å": 1.44, "bonded": "C to 4 Mo; C to 3 Mo; N to 3 Mo"}, "top": {"eV_against_the_top_on_the_structures_mesh": 0.0, "parting_C2–N7_Å": 1.78, "bonded": "C to 4 Mo; C to 3 Mo; N to 4 Mo"}, "after": {"eV_against_the_top_on_the_structures_mesh": -0.89, "parting_C2–N7_Å": 2.73, "bonded": "C to 4 Mo; C to 2 Mo; N to 4 Mo"}}, "at_the_top": {"bonds_to_the_slab_Å": {"C1–Mo(s)": [2.16, 2.16, 2.2, 2.25], "C2–Mo(s)": [2.29, 2.35, 2.64], "N7–Mo(s)": [2.12, 2.12, 2.14, 2.26]}, "own_bonds_Å": {"C1–C2": 1.45, "C2–C3": 1.51, "C3–H4": 1.1, "C3–H5": 1.1, "C3–H6": 1.1, "C2–N7": 1.78}, "bader_charge_e": -2.17, "bader_charges_e": {"C1": -0.9, "C2": -0.21, "C3": 0.04, "H4": 0.02, "H5": 0.01, "H6": 0.01, "N7": -1.15}, "work_function_eV": {"clean": 4.45, "with_it": 4.3}, "d_band_centre_of_the_bonded_atoms_when_clean_eV": -0.2, "largest_move_of_a_slab_atom_Å": 0.25, "wavenumbers_cm-1": "460i 141 156 177 291 341 408 420 473 483 533 883 970 1022 1182 1338 1404 1415 2910 2981 3000", "structure_Å": "C1 0.00 0.00 0.11; C2 -1.13 0.30 0.98; C3 -0.98 0.69 2.43; H4 -0.49 -0.13 2.97; H5 -0.35 1.59 2.52; H6 -1.96 0.89 2.89; N7 -1.86 1.69 0.13; Mo(s) 0.79 -1.22 -1.48; Mo(s) -1.23 0.68 -1.64; Mo(s) 1.59 1.23 -0.68; Mo(s) -1.31 -1.77 0.01; Mo(s) -3.30 0.14 0.07; Mo(s) -3.28 2.60 -1.37; Mo(s) -0.49 3.14 -0.64"}}, "run_times": ["a search for a fragment's poses with the learned potential PET-MAD (73 atoms): 357 s on 16 vCPUs (AMD EPYC).", "a search for a step's saddles with the learned potential PET-MAD (73 atoms): 617 s on 16 vCPUs (Intel Xeon).", "rev-vdW-DF2 search for a saddle and its ends in our DFT code, with the learned potential PET-MAD choosing the steps (73 atoms): 894 s on 16 vCPUs (AMD EPYC).", "rev-vdW-DF2 relaxation of a slab in our DFT code (66 atoms): 29 s on 16 vCPUs (AMD EPYC).", "rev-vdW-DF2 single point on a slab in our DFT code, with a search for lower electronic states, 3 runs (66 to 73 atoms): 16 to 425 s each on 16 vCPUs (AMD EPYC).", "r²SCAN+rVV10 single point on a slab in our DFT code, with a search for lower electronic states, 2 runs (66 to 73 atoms): 117 to 423 s each on 16 vCPUs (AMD EPYC, Intel Xeon).", "optB88-vdW single point on a slab in our DFT code, with a search for lower electronic states, 2 runs (66 to 73 atoms): 36 to 144 s each on 16 vCPUs (AMD EPYC, Intel Xeon).", "RPBE single point on a slab in our DFT code, with a search for lower electronic states, 2 runs (66 to 73 atoms): 34 to 60 s each on 16 vCPUs (AMD EPYC).", "searches for saddles and their ends with a learned potential, and not DFT (73 atoms): 15 s on one shared H100.", "rev-vdW-DF2 force constants of an adsorbate by finite differences in our DFT code, 2 runs (73 atoms): 518 to 814 s each on 16 vCPUs (Intel Xeon)."]}